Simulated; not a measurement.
{"formula": "Ni3O2(BO3)", "space_group": "P2/m", "property": "magnetic ground state among collinear orders", "method": {"name": "r²SCAN+U (U = 2.4 eV on Ni)", "program": "dft", "known_error": "On oxides and halides with a U in our tests, it told rightly whether a magnet has a net moment or is an antiferromagnet in 158 of 184, missed measured ordered moments by 0.3 μB on average, and gave an order to 10 of 11 that really have none. Its competing phases and elements may have used any of our builds. Put on one zero, their energies agreed within 0.13 meV per atom in nine of ten, but about one magnetic run in fifty ended in another state."}, "notes": ["The moments are spins alone, and a site's is that within a sphere whose radius is about 0.4 of its atom's shortest bond.", "A label such as Ni1 counts that element's sites, in the structure's order.", "The polarisation is averaged over about 0.1 eV."], "caution": "Some of these results are doubtful; see the notes after them.", "structure": {"cell": {"a": 5.309, "b": 2.953, "c": 10.512, "beta": 95.16}, "sites": [["Ni", "1a", 0, 0, 0], ["Ni", "1c", 0, 0, 0.5], ["Ni", "1d", 0.5, 0, 0], ["Ni", "1h", 0.5, 0.5, 0.5], ["Ni", "2n", 0.2099, 0.5, 0.7766], ["B", "2m", 0.2962, 0, 0.2623], ["O", "2m", 0.0596, 0, 0.1973], ["O", "2m", 0.3154, 0, 0.3936], ["O", "2m", 0.4881, 0, 0.801], ["O", "2n", 0.1766, 0.5, 0.5881], ["O", "2n", 0.2448, 0.5, 0.97]], "relaxed_in": "r²SCAN+U (U = 2.4 eV on Ni)", "starting_structure": "a guess, made by putting other elements into another crystal's structure, and relaxing or resizing it with learned potentials"}, "values": {"magnetic_order": "ferromagnetic", "kind_of_order_is_decided_in_this_method": false, "net_moment_μB_per_formula_unit": 5.0, "magnetisation_T": 0.71, "site_moments_μB": {"Ni1": 1.55, "Ni2": 1.17, "Ni3": 1.56, "Ni4": 1.61, "Ni5": 1.63, "O1": 0.08, "O2": 0.08, "O3": 0.08, "O4": -0.1, "O5": 0.03}, "spin_polarisation_at_fermi_level_percent": 100, "whole_band_gap_of_the_insulating_spin_eV": 3.02, "list_of_orders": [{"order": "parallel spins", "energy_meV_per_magnetic_atom": 0}, {"order": "spins opposed in none of the Ni1–Ni3 pairs at 2.65 Å, none of the Ni2–Ni4 pairs at 3.04 Å, half of the Ni1–Ni5 pairs at 3.07 Å, half of the Ni2–Ni5 pairs at 3.36 Å and none of the Ni1–Ni3 pairs at 3.97 Å", "energy_meV_per_magnetic_atom": 1.4}, {"order": "spins opposed in none of the Ni1–Ni3 pairs at 2.65 Å, none of the Ni2–Ni4 pairs at 3.04 Å, all of the Ni1–Ni5 pairs at 3.07 Å, all of the Ni2–Ni5 pairs at 3.36 Å and none of the Ni1–Ni3 pairs at 3.97 Å", "energy_meV_per_magnetic_atom": 2.8}, {"order": "spins opposed in all of the Ni1–Ni3 pairs at 2.65 Å, none of the Ni2–Ni4 pairs at 3.04 Å, none of the Ni1–Ni5 pairs at 3.07 Å, none of the Ni2–Ni5 pairs at 3.36 Å and all of the Ni1–Ni3 pairs at 3.97 Å", "energy_meV_per_magnetic_atom": 16.6}]}, "ground_state": {"method": "r²SCAN+U", "program": "dft", "energy_above_hull_meV_per_atom": 0}, "notes_on_the_results": {"notes": ["By their coarse meshes of k-points, the list's energies can be several meV off.", "The magnetic order is undecided, since the lowest states are too close to rank with confidence. One of them has a net moment of 3.0 μB per formula unit, and the values are for another. The pairs that O bridges at over 140° are Ni–O–Ni at 3.97 Å (162°).", "This is the lowest state found from 46 collinear starts. The list's distances and energies, per Ni, are from rougher runs with fewer k-points, on the structure relaxed from parallel spins. With the two compared states relaxed and with the full k-points, the best other state (spins opposed in none of the Ni1–Ni3 pairs at 2.65 Å, all of Ni2–Ni4 at 3.04 Å, none of Ni1–Ni5 at 3.07 Å, none of Ni2–Ni5 at 3.36 Å and none of Ni1–Ni3 at 3.97 Å) lies 1.2 meV per Ni higher. The list leaves out further states, from +3.0 up.", "The electrons with a U may settle in several states, and this is the lowest that a search found in this cell.", "It is a half-metal, with its gap in the minority spin.", "The crystal comes out as a metal with its U, which suits insulators: a U favours moments, and an order of charges or orbitals that would open a gap can be missed."]}}